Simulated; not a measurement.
{"formula": "La2TiIr3Ge4", "space_group": "P-4m2", "property": "Mössbauer parameters", "of": {"nucleus": "193Ir"}, "method": {"name": "r²SCAN", "program": "dft", "known_error": "These runs use's own PAW data, which differ from the ground state's."}, "notes": ["Spin–orbit coupling is left out, which can move the gradients at and beside Ir. In our tests it moved some heavy elements' by next to nothing, and Bi's in Bi₂Se₃ by over half."], "structure": {"cell": {"a": 4.254, "c": 10.615}, "sites": [["La", "2g", 0, 0.5, 0.2588], ["Ti", "1a", 0, 0, 0], ["Ir", "1b", 0.5, 0.5, 0], ["Ir", "2g", 0, 0.5, 0.6215], ["Ge", "1c", 0.5, 0.5, 0.5], ["Ge", "1d", 0, 0, 0.5], ["Ge", "2g", 0, 0.5, 0.8588]], "relaxed_in": "r²SCAN", "starting_structure": "a calculated one from the Alexandria database"}, "values": {"sites": {"Ir1": {"isomer_shift_mm_per_s": -0.24, "quadrupole_splitting_mm_per_s": 1.64, "Vzz_1e21_V_per_m2": 10.6, "asymmetry": 0, "Vzz_axis": "along c"}, "Ir2": {"isomer_shift_mm_per_s": 0.78, "quadrupole_splitting_mm_per_s": -1.3, "Vzz_1e21_V_per_m2": -8.33, "asymmetry": 0.25, "Vzz_axis": "along c (towards a neighbouring Ge)"}}, "mean_isomer_shift_mm_per_s": 0.44}, "ground_state": {"method": "r²SCAN", "program": "dft", "energy_above_hull_meV_per_atom": 74, "magnetic_order": "none"}, "notes_on_the_results": {"notes": ["The parameters are for atoms at rest. Velocities are for the γ ray of 73 keV. The splitting has the sign of eQVzz, for the ground level's tabulated quadrupole moment Q of +751 mb (Stone, IAEA, INDC(NDS)-0833, 2021). A site's number counts its element's sites in the structure's order.", "By Löwdin's projections in the DFT code, Ir1's d orbitals hold 8.05 electrons, and dxy + dx²−y² − (dxz + dyz)/2 − dz² is −0.01, with z along the axis of Vzz; Ir2's d orbitals hold 8.12 electrons, and dxy + dx²−y² − (dxz + dyz)/2 − dz² is −0.05, with z along the axis of Vzz. These counts move charge from anions to cations, so they compare only between sites with like neighbours, and to about 0.03 electron. A positive imbalance makes Vzz more positive, but uneven p orbitals, which aren't counted, often outweigh it.", "The isomer shift is against Ir metal, from the density at the nucleus by a straight line that is fitted to the measured shifts of 7 sites. So few sites make the known error itself unsure, and five of them are complex ions, which we calculated in salts of our own choice."]}, "run_times": {"this_property": ["r²SCAN single point with electric field gradients (10 atoms, 2,000 k-points): 4.5 min on 4 vCPUs (Intel Xeon).", "r²SCAN single point with electric field gradients on a coarser k-mesh as a check (10 atoms, 968 k-points): 85 s on 4 vCPUs (Intel Xeon).", "r²SCAN single point (10 atoms, 432 k-points): 45 s on 4 vCPUs (AMD EPYC).", "Together these used 27 vCPU-minutes."]}}